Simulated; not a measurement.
{"formula": "Ba4Zn3Bi8", "space_group": "P-4m2", "property": "plasma frequency and Fermi velocity", "method": {"name": "r²SCAN+rVV10", "program": "The DFT code and BoltzTraP2 26.3.1", "known_error": "In our tests on 28 metals, its plasma frequencies missed the measured ones by 13% in the median and were mostly too high, most of all in the magnets Fe and FeSn, at 1.7 and 2.6 times the measured."}, "notes": ["BoltzTraP2 interpolated the bands from 13940 irreducible k-points. The sums over the Fermi surface are at 300 K, without spin–orbit coupling. The plasma frequency is Drude's, unscreened. All electrons are taken to have one mean free path λ, which isn't calculated. Correlations that make electrons heavier are left out."], "caution": "Some of these results are doubtful; see the notes after them.", "structure": {"cell": {"a": 4.636, "c": 23.23}, "sites": [["Ba", "2g", 0, 0.5, 0.1305], ["Ba", "2g", 0, 0.5, 0.6184], ["Zn", "1a", 0, 0, 0], ["Zn", "1b", 0.5, 0.5, 0], ["Zn", "1c", 0.5, 0.5, 0.5], ["Bi", "2e", 0, 0, 0.2546], ["Bi", "2f", 0.5, 0.5, 0.2548], ["Bi", "2g", 0, 0.5, 0.4387], ["Bi", "2g", 0, 0.5, 0.9293]], "relaxed_in": "r²SCAN+rVV10", "starting_structure": "a calculated one from the Alexandria database"}, "values": {"plasma_frequency_eV": 3.65, "rms_fermi_velocity_1e5_m_per_s": 5.9, "resistivity_times_mean_free_path_1e-16_ohm_m2": 27.9, "lowest_plasma_frequency_eV": 0.49, "highest_plasma_frequency_eV": 4.46, "resistivity_times_mean_free_path_along_best_axis_1e-16_ohm_m2": 19.0, "resistivity_times_mean_free_path_along_worst_axis_1e-16_ohm_m2": 421}, "ground_state": {"method": "r²SCAN+rVV10", "program": "dft", "energy_above_hull_meV_per_atom": 65, "magnetic_order": "none"}, "notes_on_the_results": {"notes": ["The plasma frequency is 4.46 eV in the ab plane and 0.49 along c, with a root mean square of 3.65. On their own k-mesh, these sums have 0.49 states per eV and atom at the Fermi level.", "The resistivity times λ is 19.0 × 10⁻¹⁶ Ω m² in the ab plane and 421 along c, with a harmonic mean of 27.9.", "These figures aren't quite converged: between the two densest k-meshes that were used, the lowest, the middle and the highest plasma frequency differ by 0.01, 0.20 and 0.20 eV, and their root mean square by 4%."]}, "run_times": {"this_property": ["r²SCAN+rVV10 single point with band energies, 27 runs (15 atoms, 98 k-points): from 13 s (bands at 56 k-points) to 8.4 min (bands at 1,262 k-points) on 16 vCPUs, summing to 96 min.", "BoltzTraP2, band interpolation and Boltzmann transport, 6 runs (15 atoms, 11 bands): from 4 s (28 irreducible k-points) to 31 s (1,890 irreducible k-points) on 4 vCPUs (Intel Xeon), summing to 69 s.", "BoltzTraP2, band interpolation and Boltzmann transport, 2 runs (15 atoms, 11 bands): 2.3 min (5,046 irreducible k-points) and 16 min (13,940 irreducible k-points) on 32 vCPUs.", "Together these used 35 vCPU-hours."]}}